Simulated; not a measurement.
{"step": "CHC* → CH* + C*", "face": "MnP-type RhSi(011)", "about": "Part of a network of reactions for the thermal atomic layer deposition of RhSi on itself. The slab was cut from the crystal at rev-vdW-DF2's lattice (a = 5.570, b = 3.107, c = 6.393 Å), and is 7.0 Å thick, with its lowest 50% of atoms held and Si outermost. In rev-vdW-DF2 it had the lowest surface energy of 38 endings of 9 low-index faces that aren't polar, each in its smallest cell, at chemical potentials midway between those of the film's equilibria with its two neighbouring solids. In rev-vdW-DF2's tests of this slab with Cl, CO and an adatom, a finer k-mesh than the energies' moved an energy of adsorption by up to 0.02 eV (1.2%), and more held layers by 0.05 eV (3.8%), where the percentages are of those energies' mean size. The film is taken to be this form of the crystal, though it may grow in another, or be amorphous.", "method": "Plane-wave PAW DFT in our DFT code. rev-vdW-DF2 made the structures and vibrations, from starts that learned potentials proposed, and r²SCAN+rVV10, optB88-vdW and RPBE are single points on those structures. optB88-vdW is close kin to rev-vdW-DF2, so their agreement shows little, and RPBE has no dispersion, so it binds large fragments too weakly. A star marks what is adsorbed. Each fragment is alone in its cell on a clean face, where a film that grows is crowded and rough. Energies are electronic, with no zero-point energy unless they say so. The slab is Rh48Si48, with its lowest 48 atoms held, in a cell of 1.58 nm² by 22.5 Å, with a dipole correction. Its k-mesh is 2×2 shifted for structures and 2×2 shifted for energies, which are extrapolated from a Gaussian smearing of 0.2 eV. Each energy had a search for lower electronic states. rev-vdW-DF2's also tested for a magnet, and the other methods have spin only where it found one. Wavenumbers are with the slab held still, so by the reduced mass the stretch of a bond to one of its atoms is too low, by up to about half where that atom is much the lighter. Reactants and products are each at their lowest found, and apart, from runs that aren't among those timed here. Atoms count as bonded within 1.22 times the sum of their covalent radii plus 0.1 Å, and hollows of different stacking aren't told apart.", "search": "The learned potential PET-MAD began 18 scans and 40 guesses with the bonds half made, and refined the lowest, which it also tried at 24 other places. Another learned potential climbed from 32 copies of the lowest tops. DFT tried 3 of the lowest paths, and a lower one may exist. Moves between sites and conformers are taken to be faster than the step. One calculator jumped between all these structures, which is the likely cause of any warning on its trajectory's energy.", "known_errors": ["Against 15 barriers of small molecules on Ru, Rh, Ir and NiAl, derived from measurements (three are those of functionals that match molecular beams, one of them RPBE), the mean absolute error was 0.41 eV (46% of the mean size) in rev-vdW-DF2, 0.50 (55%) in r²SCAN+rVV10, 0.35 (39%) in optB88-vdW and 0.16 (18%) in RPBE. On average rev-vdW-DF2 put the 7 from the gas 0.56 eV (77%) too low, the 5 splittings on the surface 0.29 eV (31%) too low and the 3 recombinations 0.28 eV (22%) too high. In rev-vdW-DF2, 29 differences between them of over 0.2 eV (0.87 on average) were 58% off, and 86% had the right sign. So rev-vdW-DF2 missed our pass mark (0.2 eV and 25%, with differences under 50% off and 85% right in sign). RPBE met it. Trends between faces are barely tested. No measured case had a halogen, a precursor or a large ligand, or was on Mo or a silicide.", "A random 162 steps were searched again on PET-MAD alone, about three times as hard and from another seed. In rev-vdW-DF2 its top was over 0.1 eV lower (about 14% of a typical barrier) in 24, and that much higher in 11. Only 10 of the lower ones were converged saddles that lead to the products, and those were at most 0.5 eV lower.", "As a test of the program alone, VASP made r²SCAN+rVV10 single points on the same structures for 1099 steps of smaller fragments without spin. Its barriers differed from our DFT code's by a mean 0.004 eV (0.6% of their mean size), and by at most 0.03."], "outcome": "The top is a saddle that was converged on DFT's forces, with a negative curvature along its mode. DFT relaxations from its two sides gave the structures before and after it. Those could stop at 0.05 eV/Å, so either may be a shelf and no true minimum.", "top_above_the_reactants_eV": {"rev-vdW-DF2": 2.68, "r²SCAN+rVV10": 2.96, "optB88-vdW": 2.63, "RPBE": 2.67, "range": "0.33 eV, 12% of their mean size (0.33 eV without RPBE)"}, "reaction_energy_eV": {"rev-vdW-DF2": 1.56, "r²SCAN+rVV10": 1.59, "optB88-vdW": 1.58, "RPBE": 1.51, "range": "0.08 eV, 5% of their mean size (0.03 eV without RPBE)", "signs": "agree"}, "rates": {"about": "By transition-state theory, at kT/h over the highest in free energy of the top and the two sides, with no tunnelling, diffusion or count of equivalent paths. Where two fragments meet, a constant is per site, and is to be multiplied by both coverages. The adsorbate's atoms vibrate harmonically on a rigid slab, with imaginary modes and those under 50 cm⁻¹ raised to that, which understates the entropy of what is loosely bound.", "°C": [200, 300, 400], "forward": {"rev-vdW-DF2_zero_point_change_to_the_top_eV": -0.09, "rev-vdW-DF2_prefactor_over_the_top_at_300_°C_per_s": "9.6e+12", "log10_rate_constant_per_s": {"rev-vdW-DF2": [-14.7, -9.8, -6.4], "r²SCAN+rVV10": [-17.6, -12.2, -8.4], "optB88-vdW": [-14.2, -9.4, -6.0], "RPBE": [-14.6, -9.7, -6.3], "range": [3.4, 2.8, 2.4], "range_without_RPBE": [3.4, 2.8, 2.4]}}, "backward": {"rev-vdW-DF2_zero_point_change_to_the_top_eV": -0.02, "rev-vdW-DF2_prefactor_over_the_top_at_300_°C_per_s": "6.7e+12", "log10_rate_constant_per_s": {"rev-vdW-DF2": [1.0, 3.1, 4.5], "r²SCAN+rVV10": [-1.6, 1.0, 2.7], "optB88-vdW": [1.7, 3.7, 5.1], "RPBE": [0.6, 2.7, 4.3], "range": [3.3, 2.7, 2.4], "range_without_RPBE": [3.3, 2.7, 2.4]}}}, "in_rev-vdW-DF2": {"apart": {"CHC*": "C to 2 Rh and 1 Si; C to 1 Rh and 1 Si", "CH*": "C to 2 Rh and 2 Si", "C*": "C to 2 Rh and 2 Si"}, "along_the_path": {"before": {"eV_against_the_top_on_the_structures_mesh": -2.66, "parting_C1–C2_Å": 1.4, "bonded": "C to 2 Rh and 1 Si; C to 1 Rh and 1 Si"}, "top": {"eV_against_the_top_on_the_structures_mesh": 0.0, "parting_C1–C2_Å": 2.15, "bonded": "C to 2 Rh and 2 Si; C to 2 Rh and 1 Si"}, "after": {"eV_against_the_top_on_the_structures_mesh": -0.32, "parting_C1–C2_Å": 2.67, "bonded": "C to 2 Rh and 2 Si; C to 2 Rh and 1 Si"}}, "at_the_top": {"bonds_to_the_slab_Å": {"C1–Si(s)": [1.84, 1.95], "C1–Rh(s)": [2.1, 2.26], "C2–Si(s)": [1.88], "C2–Rh(s)": [2.1, 2.42]}, "own_bonds_Å": {"C2–H3": 1.1}, "bader_charge_e": -2.22, "bader_charges_e": {"C1": -1.44, "C2": -0.86, "H3": 0.09}, "work_function_eV": {"clean": 4.84, "with_it": 4.84}, "d_band_centre_of_the_bonded_atoms_when_clean_eV": -2.07, "largest_move_of_a_slab_atom_Å": 0.54, "wavenumbers_cm-1": "322i 260 427 432 522 671 751 795 3031", "structure_Å": "C1 0.00 0.00 0.87; C2 1.36 -1.66 0.91; H3 1.86 -1.31 1.82; Rh(s) 1.29 -0.58 -0.89; Rh(s) -1.37 0.34 -0.68; Si(s) -0.46 -1.85 0.48; Si(s) 0.66 1.60 0.24; Rh(s) 3.23 -2.52 -0.36"}}, "run_times": ["a search for a fragment's poses with the learned potential PET-MAD (99 atoms): 221 s on 16 vCPUs (AMD EPYC).", "a search for a step's saddles with the learned potential PET-MAD (99 atoms): 779 s on 16 vCPUs (AMD EPYC).", "rev-vdW-DF2 search for a saddle and its ends in our DFT code, with the learned potential PET-MAD choosing the steps, 2 runs (99 atoms): 471 to 508 s each on 16 vCPUs (AMD EPYC).", "rev-vdW-DF2 relaxation of a slab in our DFT code (96 atoms): 34 s on 16 vCPUs (AMD EPYC).", "rev-vdW-DF2 single point on a slab in our DFT code, with a search for lower electronic states, 3 runs (96 to 99 atoms): 20 to 230 s each on 16 vCPUs (AMD EPYC).", "r²SCAN+rVV10 single point on a slab in our DFT code, with a search for lower electronic states, 2 runs (96 to 99 atoms): 98 to 169 s each on 16 vCPUs (AMD EPYC).", "optB88-vdW single point on a slab in our DFT code, with a search for lower electronic states, 2 runs (96 to 99 atoms): 34 to 47 s each on 16 vCPUs (AMD EPYC).", "RPBE single point on a slab in our DFT code, with a search for lower electronic states, 2 runs (96 to 99 atoms): 19 to 31 s each on 16 vCPUs (AMD EPYC).", "searches for saddles and their ends with a learned potential, and not DFT (99 atoms): 20 s on one shared H100.", "rev-vdW-DF2 force constants of an adsorbate by finite differences in our DFT code (99 atoms): 540 s on 16 vCPUs (AMD EPYC)."]}